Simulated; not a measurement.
{"formula": "ZrPtAl", "space_group": "P-62c", "property": "electron–phonon coupling and superconductivity", "method": {"name": "Harmonic phonons and their coupling to the electrons by linear response in PBEsol, with spin–orbit coupling, and then the isotropic Eliashberg equations, with an assumed μ* of 0.13, the conventional value (arXiv:cond-mat/9604124), which we take at the phonons' root mean square energy", "program": "dft", "known_error": "In our tests on 11 heavy superconductors it gave 0.4 to 3.4 times the measured transition temperatures, and typically 0.8 times."}, "notes": ["The mesh of phonons stands for a supercell 14 Å wide. The electrons' smearing of 0.4 eV, with which the phonons were calculated, can hide a weak charge-density wave. For the sums over the Fermi surface, the phonons and their coupling were interpolated onto a much denser mesh.", "Our own script gets the gap at 0 K, which is Δ and not 2Δ, from the isotropic transition by Mitrović's fit, the coherence length from that gap, and the penetration depth from λ and the plasma energy, as means over directions for a crystal without defects.", "It's in PBEsol since we don't run r²SCAN's linear response with spin–orbit coupling."], "caution": "Some of these results are doubtful; see the notes after them.", "structure": {"cell": {"a": 7.119, "c": 7.27}, "sites": [["Zr", "6h", 0.0186, 0.4133, 0.25], ["Pt", "2b", 0, 0, 0.25], ["Pt", "4f", "1/3", "2/3", 0.5265], ["Al", "6g", 0.743, 0, 0]], "relaxed_in": "r²SCAN", "starting_structure": "a calculated one from the Materials Project"}, "values": {"electron_phonon_coupling_lambda": 0.42, "lambda_by_the_element_that_moves": {"Zr": 0.14, "Pt": 0.23, "Al": 0.05}, "three_lowest_branches_share_of_lambda_percent": 21, "most_strongly_coupled_share_of_the_zone_that_gives_half_of_lambda_percent": 34, "superconducting_temperature_K": 0.32, "superconducting_temperature_at_other_mu_star_K": {"0.10": 0.71, "0.16": 0.12}, "superconducting_temperature_anisotropic_K": 0.42, "superconducting_temperature_by_mcmillans_formula_K": 0.37, "superconducting_temperature_by_allen_and_dynes_formula_K": 0.38, "superconducting_gap_meV": 0.049, "london_penetration_depth_nm": 130, "coherence_length_nm": 670, "sommerfeld_coefficient_with_phonon_enhancement_mJ_per_K2_per_mol_of_formula_units": 4.3, "states_of_both_spins_at_fermi_level_per_eV_per_atom": 0.43, "plasma_energy_eV": 1.8, "root_mean_square_fermi_speed_1e6_m_per_s": 0.22, "coupling_weighted_logarithmic_mean_phonon_energy_meV": 13, "coupling_weighted_root_mean_square_phonon_energy_meV": 17, "lambda_times_mean_square_phonon_energy_meV2": 110, "phonon_energy_below_which_half_of_lambda_lies_meV": 13, "highest_phonon_energy_meV": 41}, "ground_state": {"method": "r²SCAN", "program": "dft", "energy_above_hull_meV_per_atom": 0, "magnetic_order": "none"}, "notes_on_the_results": {"notes": ["The values aren't for the structure given, but for the one to which it relaxes again in PBEsol without spin–orbit coupling, where its volume is 1.8% smaller.", "The density of states is averaged over much less than 0.1 eV, and a mean over that range differs from it.", "The anisotropic transition temperature is from equations that let the gap vary over the Fermi surface, and follow the density of states away from the Fermi level. At a quarter of that temperature, the middle 90% of the states at the Fermi level have gaps of 0.031 to 0.076 meV, a spread of 80% of their mean. With a transition under 1 K, that spread is unsure, and isn't among the values.", "With an eighth of the points on the mesh for the Fermi surface, λ comes out 2% higher, and the transition within 0.1 K. The full mesh's density of states is within 3% of the converged one. The phonons' own mesh wasn't refined.", "The remaining notes are on the crystal's structure and ground state.", "Spin–orbit coupling takes the ground state's density of states at the Fermi level from 0.64 to 0.47 per eV per atom. So large a change may come from a sharp peak, and is then unreliable."]}, "run_times": {"this_property": ["PBEsol single point, 2 runs (18 atoms): 16 s (4×4×4 k-mesh) and 47 s (7×7×7 k-mesh) on 4 vCPUs (Intel Xeon).", "PBEsol relaxation (18 atoms, 135 k-points, 6 steps): 13 s on 16 vCPUs (Intel Xeon).", "PBEsol+SOC DFPT electron–phonon coupling with its ground state, Boltzmann resistivity and Eliashberg equations (18 atoms, 4×4×4 k-mesh, 2×2×2 q-mesh, 12×12×12 fine k- and q-mesh): 59 min on 60 vCPUs (Intel Xeon).", "Together these used 60 vCPU-hours."]}}